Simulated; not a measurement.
{"formula": "HfZr3O8", "space_group": "P-1", "property": "Seebeck coefficient against doping and temperature", "of": {"carriers": "holes"}, "method": {"name": "Boltzmann equation at a constant relaxation time, on HSE06's bands with spin–orbit coupling, as our own script fitted them to its levels and r²SCAN's", "program": "The DFT code and BoltzTraP2 26.3.1", "known_error": "In our only tests with gaps over 1 eV in r²SCAN, on three oxides and TiCoSb, whose gaps reach 2.2 eV, it fell short of all 14 measured coefficients, typically by a third. Our checks add no k-points between the lines that a note describes, so a value can occasionally be off by several times what they show, above all where many bands cross near an edge, as in a supercell."}, "notes": ["Each mass is that of one parabolic band with as many holes and the same conductivity or Seebeck coefficient.", "While one sign of carrier conducts, the coefficient depends on how the relaxation time changes with energy, and not on its length. The second set of values has scattering in proportion to the density of states, which in doped crystals missed measurements by more, nearly always falling short, and sometimes had the wrong sign.", "Doping only moves the Fermi level in the static crystal's bands, which is crude at 10²¹ per cm³. Phonon drag and polarons are left out, and whether the crystal can be so doped or so heated isn't calculated.", "The remaining notes are on the crystal's structure and ground state.", "The gap in r²SCAN is typically 20 to 30% too narrow, by our tests."], "caution": "Some of these results are doubtful; see the notes after them.", "values": {"net_doping_per_cm3": [1e+18, 1e+19, 1e+20, 1e+21], "seebeck_coefficient_microvolt_per_K": {"300 K": [680, 481, 287, 102], "600 K": [746, 548, 349, 152], "900 K": [782, 583, 385, 188]}, "seebeck_coefficient_with_scattering_by_density_of_states_microvolt_per_K": {"300 K": [628, 431, 244, 102], "600 K": [724, 526, 329, 138], "900 K": [756, 558, 360, 160]}, "seebeck_coefficient_by_axis_microvolt_per_K": {"best conducting": {"300 K": [689, 491, 294, 102], "600 K": [743, 544, 346, 144], "900 K": [770, 572, 373, 173]}, "second": {"300 K": [673, 475, 282, 104], "600 K": [747, 548, 350, 155], "900 K": [780, 581, 383, 185]}, "third": {"300 K": [624, 426, 232, 84], "600 K": [783, 585, 393, null], "900 K": [894, 696, 500, 314]}}, "conductivity_over_relaxation_time_1e18_per_ohm_m_s": {"300 K": [0.012, 0.12, 1.2, 12], "600 K": [0.011, 0.11, 1.1, 11], "900 K": [0.011, 0.11, 1.1, 10]}, "conductivity_over_relaxation_time_by_axis_1e18_per_ohm_m_s": {"best conducting": {"300 K": [0.02, 0.2, 2.0, 21], "600 K": [0.02, 0.2, 2.0, 19], "900 K": [0.018, 0.18, 1.8, 17]}, "second": {"300 K": [0.014, 0.14, 1.4, 13], "600 K": [0.013, 0.13, 1.3, 13], "900 K": [0.012, 0.12, 1.2, 12]}, "third": {"300 K": [0.0018, 0.018, 0.16, 1.0], "600 K": [0.0014, 0.014, 0.14, null], "900 K": [0.002, 0.02, 0.2, 2.3]}}, "fermi_level_below_the_valence_band_top_eV": {"300 K": [-0.13, -0.07, -0.01, 0.08], "600 K": [-0.32, -0.21, -0.08, 0.07], "900 K": [-0.53, -0.35, -0.17, 0.03]}, "conductivity_mass_in_electron_masses": {"300 K": [2.4, 2.4, 2.4, 2.4], "600 K": [2.5, 2.5, 2.5, 2.5], "900 K": [2.6, 2.6, 2.6, 2.7]}, "seebeck_mass_in_electron_masses": {"300 K": [4.2, 4.2, 4.2, 3.7], "600 K": [3.5, 3.5, 3.5, 3.1], "900 K": [3.1, 3.1, 3.1, 2.9]}, "highest_power_factor_over_relaxation_time_1e10_W_per_m_K2_s": {"300 K": 14, "600 K": 27, "900 K": 37}, "doping_at_that_power_factor_per_cm3": {"300 K": 5e+20, "600 K": 8e+20, "900 K": 1e+21}, "seebeck_coefficient_at_that_power_factor_microvolt_per_K": {"300 K": 160, "600 K": 172, "900 K": 188}, "gap_of_these_bands_eV": 5.29}, "structure": {"cell": {"a": 5.144, "b": 5.322, "c": 10.43, "alpha": 89.94, "beta": 89.92, "gamma": 80.59}, "sites": [["Hf", "2i", 0.2236, 0.2091, 0.2291], ["Zr", "2i", 0.2233, 0.2091, 0.7292], ["Zr", "2i", 0.2245, 0.7098, 0.021], ["Zr", "2i", 0.224, 0.7095, 0.5214], ["O", "2i", 0.0488, 0.9766, 0.8782], ["O", "2i", 0.0497, 0.4786, 0.8709], ["O", "2i", 0.052, 0.9795, 0.3781], ["O", "2i", 0.0527, 0.4774, 0.3706], ["O", "2i", 0.4295, 0.3435, 0.583], ["O", "2i", 0.4305, 0.3447, 0.0842], ["O", "2i", 0.4308, 0.8467, 0.1667], ["O", "2i", 0.4322, 0.8427, 0.6669]], "relaxed_in": "r²SCAN", "starting_structure": "an ordered model of a disordered alloy, made by putting other elements into a structure from the Materials Project or the Crystallography Open Database and relaxing it with the learned potential PET-OMat"}, "ground_state": {"method": "r²SCAN", "program": "dft", "energy_above_hull_meV_per_atom": 0, "magnetic_order": "none"}, "notes_on_the_results": {"notes": ["The bands are r²SCAN's, corrected by a fit to HSE06's own levels at 40 k-points. Near the edges the fit misses a point that is left out of it by about 2 meV, on average.", "The bands have a gap of 5.29 eV, against a gap of 4.23 eV in r²SCAN with spin–orbit coupling.", "Within 0.3 eV of their top, the valence bands have maxima at Γ (one valley), at Γ (one valley, 0.21 eV lower) and at the zone-boundary point k = (0, 0, 0.5) (one valley, 0.29 eV lower). Here k is in the reciprocal axes of the conventional cell. Valleys with a barrier of under 15 meV between them count as one. Where two bands cross, the interpolation can make the crossing look like a valley.", "The sums count the calculated bands' states within 1.2 eV of the band edges, with BoltzTraP2's limit on the Fermi function's argument (fd._FD_XMAX) set to 60. For the second set, our script finds the mean squared velocity at each energy in bins of 0.005 meV, on up to eight randomly shifted k-meshes.", "BoltzTraP2 interpolated the bands from 890 k-points that symmetry leaves distinct, and misses further points near the edges by about 1 meV. The crystal's lattice planes lie up to 10.4 Å apart, so each k-point near a band edge was put on a line of 12 across the zone, at right angles to those planes. As a check, the sums were repeated with lines of half as many, and with a Fourier series that is smoother from one line to the next, each time with other random shifts. That changes the given tables of Seebeck coefficients and conductivities by 5% or less, with a coefficient's size taken as at least 86 μV/K and at most 500. Any that it changes by over 5%, or doesn't give, is null, as is an axis's coefficient wherever its conductivity is. So is any mass or power factor that rests on one, or itself changes by over 10%, or whose best doping isn't settled.", "The values without an axis are for grains of all orientations side by side. In so low a symmetry the axes are the conductivity's principal ones, which are found anew at each doping and temperature. It can conduct under 5% as well along the third as it does at best, so the coefficient there is of little use.", "The highest power factor is sought among the dopings of 10¹⁷ to 10²¹ per cm³ that give the coefficient the carriers' own sign, and leave the Fermi level within 0.5 eV of the gap. At 900 K it is still rising at one of those limits."]}, "run_times": {"this_property": ["r²SCAN+SOC single point with band energies, 17 runs (24 atoms, 40 k-points): from 29 s (bands at 10 k-points) to 2.3 min (bands at 62 k-points) on 16 vCPUs, summing to 20 min.", "Gaussian-process model of a hybrid's correction to the bands, 3 runs: 3 to 4 s each on 4 vCPUs (AMD EPYC), summing to 10 s.", "HSE06+SOC single point with band energies, 5 runs (24 atoms, 16 k-points, bands at 6 k-points, light settings): 85 s to 2.1 min each on 32 vCPUs (AMD EPYC), summing to 8.3 min.", "BoltzTraP2, band interpolation and Boltzmann transport, 3 runs (24 atoms, 21 bands): from 51 s to 62 s (both of those: 890 irreducible k-points) on 4 vCPUs (AMD EPYC), summing to 2.8 min.", "BoltzTraP2, band interpolation and search for valleys (24 atoms, 21 bands, 334 irreducible k-points): 5 s on 4 vCPUs (AMD EPYC).", "Together these used 9.9 vCPU-hours."]}}